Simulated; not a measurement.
{"formula": "Ta2Ni3S8", "space_group": "Pbam", "property": "point defect", "of": {"defect": "Ta on Ni's site", "site": ["Ni", "4g", 0.1484, 0.2681, 0]}, "method": {"name": "r²SCAN supercell at one k-point, searched from several starting structures in PBEsol, corrected for its size, and set against HSE06's band edges", "program": "VASP 6.6.1, with our DFT code for the band edges and the permittivity, and pydefect 0.10.1 for the correction"}, "notes": ["Charges from +3 to +1 were calculated, in a supercell of 78 atoms whose images lie 10.0 Å apart. There, at one mean-value k-point, away from Γ, VASP relaxed eleven defect structures with PBEsol, and then, with r²SCAN, the best at each charge that the defect held. A relaxation stops, often at its first step in the second functional, once it is predicted to gain under 4 meV more in the first or 8 meV in the second, and that gain is counted. One that runs out of steps may have up to 50 meV left. The size correction (after Kumagai and Oba) uses a static permittivity of 12.1 to 17.7 by axis. Of two sites it is on the one that is lowest at a charge of +3, by 0.73 eV in PBEsol. Its other charges were started only there, and on another site its levels may differ.", "Where Ta has a partly filled d or f shell, its levels are less sure, since r²SCAN misplaces such a shell."], "caution": "Some of these results are doubtful; see the notes after them.", "structure": {"cell": {"a": 10.36, "b": 14.264, "c": 3.327}, "sites": [["Ni", "2a", 0, 0, 0], ["Ni", "4g", 0.1484, 0.2681, 0], ["Ta", "4h", 0.1888, 0.8742, 0.5], ["S", "4g", 0.015, 0.8455, 0], ["S", "4g", 0.2122, -0.0002, 0], ["S", "4h", 0.0788, 0.3604, 0.5], ["S", "4h", 0.2321, 0.7086, 0.5]], "relaxed_in": "r²SCAN", "starting_structure": "a measured one from the Crystallography Open Database"}, "values": {"host_band_gap_eV": 1.09, "stable_charges": [1, 0], "further_charges_may_be_stable": true, "transition_levels": [{"charges": "+1/0", "above_valence_band_eV": null, "below_conduction_band_eV": null}], "formation_energy_with_fermi_level_at_valence_band_top_eV": {"+3": 0.93, "+1": 0.43, "0": null}, "formation_energy_with_fermi_level_in_mid_gap_eV": 0.97, "growth_for_these_energies": {"favours_the_defect": "most", "chemical_potentials_from_elements_at_0_K_eV": {"Ta": -2.19, "Ni": -0.19}, "in_equilibrium_with": ["solid Ta₂NiS₅ from the Materials Project", "solid Ni₃S₂ from the Materials Project"]}, "opposite_growth": {"chemical_potentials_from_elements_at_0_K_eV": {"Ta": -3.5, "Ni": -0.82}, "in_equilibrium_with": ["solid Ni₃S₄ from the Materials Project", "solid NiS₂ from the Materials Project"], "adds_to_formation_energy_eV": 0.68}}, "ground_state": {"method": "r²SCAN", "program": "our DFT code", "energy_above_hull_meV_per_atom": 0, "magnetic_order": "none"}, "notes_on_the_results": {"notes": ["Aligned by the mean electrostatic potential, HSE06's valence-band top lies 0.41 eV below r²SCAN's, and its conduction-band bottom 0.04 eV below r²SCAN's, whose gap is 0.72 eV with the supercell's settings. These values leave out spin–orbit coupling, which hardly changes the ground state's gap. Unless it is said below, a deep level stays put while those edges move, so its depth changes by that edge's shift.", "The level (+1/0) isn't settled: at a charge of 0, the search for a trapped electron found only one that has at most a quarter of its orbital on any one atom, and whose depth this method can't give. It isn't known whether the defect can turn negative.", "At a charge of +1, it has 5 S at 2.36 to 2.48 Å, where Ni had 5 S at 2.24 to 2.34 Å, and lies 0.5 Å off the site.", "These further numbers aren't settled. At a charge of 0 the search for a trapped electron found one that is bound by 0.10 eV, but only 19% of it lies on its leading atom. The distortion that traps the electron costs 0.11 eV, so that its light would peak at 0.88 eV.", "These numbers aren't settled, and are only for information. With the Fermi level at the valence-band top, the formation energy came out at 0.61 eV at a charge of +2 and 1.47 eV or less at 0. A bound isn't a run's energy, but that of the next charge with a weakly bound carrier added.", "At a charge of +3, where it isn't stable, the last carriers may be the band's own, which only so small a cell holds near the defect. Each charge's spin was chosen at a k-point that splits degenerate levels, and in PBEsol unless another came close there, so a higher one may be the true one. Only the nearest neighbours are listed, so longer bonds may be left out.", "The remaining notes are on the crystal's structure and ground state.", "At its size, the gap in r²SCAN is typically 20 to 40% too narrow, by our tests, and can be under half the real one."], "on_the_method": {"known_error": "This sort of defect wasn't checked systematically, but donors' levels deeper than 0.1 eV were 0.4 eV from measured ones on average, and anion vacancies' 0.6 eV; formation energies were 0.5 eV off for Schottky and Frenkel pairs, nearly all in halides, and a like calculation of neutral oxygen vacancies was 0.8 eV off."}}, "run_times": {"this_property": ["Our DFT code, HSE06 single point with band energies (26 atoms, 32 k-points, bands at 6 k-points): 5.5 min on 32 vCPUs (AMD EPYC).", "Our DFT code, HSE06 single point (26 atoms, 32 k-points): 3.2 min on 32 vCPUs (AMD EPYC).", "Our DFT code, r²SCAN single point with band energies (26 atoms, 40 k-points, bands at 4 k-points): 34 s on 4 vCPUs (AMD EPYC).", "Our DFT code, r²SCAN DFPT Γ-point phonons, permittivity and Born charges with their ground state (26 atoms, 60 k-points, 144-point k-mesh for the density and further k-points of its own for the field's response): 17 s on one H100 GPU.", "pydefect, finite-size charge corrections, 17 runs: 2 to 4 s each on 4 vCPUs, summing to 48 s.", "Its runs, timed or not, include those on the perfect crystal, and any on an element, but not those behind its hull of competing phases."]}}